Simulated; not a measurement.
{"formula": "BaSr4Te5", "space_group": "I4/mmm", "property": "band gap", "method": {"name": "HSE06, without phonons or spin–orbit coupling, but for the values that name the coupling", "program": "dft", "known_error": "In our tests on 150 semiconductors to which it gave 1 to 4 eV, HSE06 missed the measured gap by 0.3 eV on average, and was up to about 1 eV too narrow in ionic ones."}, "notes": ["The change that spin–orbit coupling makes to the gap is from HSE06 made self-consistent with it.", "In our tests on 16 gaps under 4 eV, HSE06 with the coupling was 0.2 eV narrower than measured on average, and it can be 1 eV narrower in an ionic crystal.", "Coordinates of k are in the reciprocal axes of the conventional cell."], "structure": {"cell": {"a": 4.773, "c": 33.679}, "sites": [["Ba", "2a", 0, 0, 0], ["Sr", "4e", 0, 0, 0.201], ["Sr", "4e", 0, 0, 0.3986], ["Te", "2b", 0, 0, 0.5], ["Te", "4e", 0, 0, 0.1026], ["Te", "4e", 0, 0, 0.2997]], "relaxed_in": "r²SCAN+rVV10", "starting_structure": "a calculated one from the Alexandria database"}, "values": {"band_gap_eV": 2.33, "gap_type": "indirect, but nearly direct", "valence_top_at": "Γ", "conduction_bottom_at": "zone-boundary point k = (0, 0, 1)", "least_direct_gap_eV": 2.36, "least_direct_gap_at": "Γ", "band_gap_with_spin_orbit_eV": 2.03, "least_direct_gap_with_spin_orbit_eV": 2.06}, "ground_state": {"method": "r²SCAN+rVV10", "program": "dft", "energy_above_hull_meV_per_atom": 13, "band_gap_eV": 1.96, "band_gap_with_spin_orbit_eV": 1.69, "magnetic_order": "none"}, "notes_on_the_results": {"notes": ["At their nearest, the two edges' k-points lie 0.19 Å⁻¹ apart."]}, "run_times": {"this_property": ["HSE06 single point with band energies, 2 runs (10 atoms, 25 k-points): 18 s (bands at 3 k-points) and 19 s (bands at 1 k-point) on 16 vCPUs (AMD EPYC).", "HSE06+SOC single point with band energies (10 atoms, 25 k-points, bands at 1 k-point): 1.7 min on 32 vCPUs (AMD EPYC).", "Together these used 64 vCPU-minutes."]}}